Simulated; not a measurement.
{"formula": "Na2Ca3B5O8(SO4)2(OH)2Cl", "space_group": "C2/c", "property": "point defect", "of": {"defect": "H vacancy"}, "method": {"name": "r²SCAN supercell at one k-point, searched from several starting structures in PBEsol, corrected for its size, and set against HSE06's band edges", "program": "VASP 6.6.1, with our DFT code for the band edges and the permittivity, and pydefect 0.10.1 for the correction"}, "notes": ["Charges from +1 to −1 were calculated, in a supercell of 198 atoms whose images lie 10.1 Å apart. There, at one mean-value k-point, away from Γ, VASP relaxed six defect structures with PBEsol, and then, with r²SCAN, the best at each charge that the defect held. A relaxation stops, often at its first step in the second functional, once it is predicted to gain under 4 meV more in the first or 8 meV in the second, and that gain is counted. One that runs out of steps may have up to 50 meV left. The size correction (after Kumagai and Oba) uses a static permittivity of 6.8 to 7.9 by axis.", "The remaining notes are on the crystal's structure and ground state.", "The gap in r²SCAN is typically 20 to 30% too narrow, by our tests."], "caution": "Some of these results are doubtful; see the notes after them.", "values": {"host_band_gap_eV": 7.51, "stable_charges": [1, 0, -1], "transition_levels": [{"charges": "+1/0", "above_valence_band_eV": 2.09, "below_conduction_band_eV": 5.41}, {"charges": "0/-1", "above_valence_band_eV": 2.56, "below_conduction_band_eV": 4.95}], "formation_energy_with_fermi_level_at_valence_band_top_eV": {"+1": -0.17, "0": 1.93, "-1": 4.49}, "formation_energy_with_fermi_level_in_mid_gap_eV": 0.73, "growth_for_these_energies": {"favours_the_defect": "most", "chemical_potentials_from_elements_at_0_K_eV": {"H": -1.11}, "in_equilibrium_with": ["O₂ gas at 1000 K and 1 bar", "solid NaCl from the Materials Project", "solid CaSO₄ from the Materials Project", "solid Ca₂B₈O₁₃(OH)₂ from the Materials Project", "solid Na₂Ca(SO₄)₂ from the Materials Project", "solid Ca₂B₆O₁₁ from the Materials Project"]}, "opposite_growth": {"chemical_potentials_from_elements_at_0_K_eV": {"H": -0.71}, "in_equilibrium_with": ["H₂ gas at 1000 K and 1 bar"], "adds_to_formation_energy_eV": 0.4}, "unpaired_electrons": {"+1": 0, "0": 1, "-1": 0}, "capture_of_a_carrier": {"charge_before": 0, "captures": "electron", "zero_phonon_line_eV": 4.95, "relaxation_energy_eV": 1.74, "mean_phonon_energy_meV": 95, "huang_rhys_factor": 18.4, "classical_barrier_to_nonradiative_capture_eV": 1.48, "emission_peak_if_radiative_eV": 3.21, "emission_width_at_300_K_eV": 0.98}}, "structure": {"cell": {"a": 10.088, "b": 7.825, "c": 18.704, "beta": 92.82}, "sites": [["Na", "8f", 0.157, 0.2775, 0.0764], ["Ca", "4e", 0, 0.3928, 0.25], ["Ca", "8f", 0.0879, 0.2595, 0.5975], ["H", "8f", 0.1523, 0.0551, 0.423], ["B", "4e", 0, 0.8067, 0.25], ["B", "8f", 0.1658, 0.0137, 0.8175], ["B", "8f", 0.2397, 0.2694, 0.7496], ["S", "8f", 0.1376, 0.477, 0.4223], ["Cl", "4a", 0, 0, 0], ["O", "8f", 0.0128, 0.4548, 0.3759], ["O", "8f", 0.0397, 0.1017, 0.8151], ["O", "8f", 0.1105, 0.3114, 0.7297], ["O", "8f", 0.1352, 0.345, 0.9499], ["O", "8f", 0.1383, 0.3542, 0.4809], ["O", "8f", 0.154, 0.1425, 0.2725], ["O", "8f", 0.22, 0.0338, 0.3891], ["O", "8f", 0.2291, 0.3709, 0.2096], ["O", "8f", 0.2471, 0.0446, 0.6223]], "relaxed_in": "r²SCAN", "starting_structure": "a calculated one from the Materials Project"}, "ground_state": {"method": "r²SCAN", "program": "our DFT code", "energy_above_hull_meV_per_atom": 0, "magnetic_order": "none"}, "notes_on_the_results": {"notes": ["Aligned by the mean electrostatic potential, HSE06's valence-band top lies 0.85 eV below r²SCAN's, and its conduction-band bottom 0.30 eV above r²SCAN's, whose gap is 6.36 eV with the supercell's settings. Unless it is said below, a deep level stays put while those edges move, so its depth changes by that edge's shift.", "At a charge of −1, its nearest O (at first 0.97 Å away) moves about 0.05 Å outwards. At a charge of 0, with one unpaired electron and 81% of the atoms' spin on one O, its nearest O (at first 0.97 Å away) moves about 0.1 Å outwards. At a charge of +1, one Cl atom nearby moves 1.1 Å towards the site, and then has 1 O at 1.67 Å.", "At a charge of 0 the defect can capture an electron from the conduction-band bottom, which frees 4.95 eV. The atoms then move, by 3.6 amu^½ Å in mass-weighted distance, and give 1.74 eV to phonons, so the emission peaks at 3.21 eV. Of that relaxation, 0.34 eV is the correction for the cell's size, mostly for the ions' polarisation beyond it. The motion and its forces are only those within the cell. By the forces that set off that motion, the phonons' mean energy is 95 meV, and so the Huang–Rhys factor is 18. That makes the band 0.96 eV wide at half its height in the cold, and 0.98 eV at 300 K. The two states' parabolas cross 1.5 eV up, which is the classical barrier to capture without light. Any error in HSE06's gap passes into these energies. Stiff modes rule the phonons' mean energy, so the Huang–Rhys factor is a lower bound. The electron is taken from its band's edge, though by this method it first traps itself in this crystal, by 1.09 eV, which would lower the zero-phonon line by as much. In our tests in GaN, this method's emission peaks were 0.15 to 0.9 eV too low.", "Cl₂, H₂ and O₂ are taken as no richer than at 1000 K and 1 bar, and all else is at 0 K. With the Fermi level less than 0.17 eV above the valence-band top, or less than 3.02 eV below the conduction-band bottom, its energy is below zero, so it would form until it had pushed the Fermi level back.", "Only the nearest neighbours are listed, so longer bonds may be left out. HSE06 often makes so wide a gap too narrow, by a few tenths of an eV or, in the widest, by over 2 eV, so levels may lie further from one edge or both than is given, and one just inside the true gap may be missed. The edges' error also passes into the formation energies of charged states, and of those with a shallow or localised carrier."], "on_the_method": {"known_error": "This sort of defect wasn't checked systematically, but donors' levels deeper than 0.1 eV were 0.4 eV from measured ones on average, and anion vacancies' 0.6 eV; formation energies were 0.5 eV off for Schottky and Frenkel pairs, nearly all in halides, and a like calculation of neutral oxygen vacancies was 0.8 eV off."}}, "run_times": {"this_property": ["Our DFT code, r²SCAN single point (66 atoms, 16 k-points): 10 s on 16 vCPUs (AMD EPYC).", "Our DFT code, HSE06 single point with band energies (66 atoms, 9 k-points, bands at 1 k-point): 3.3 min on 16 vCPUs (AMD EPYC).", "Our DFT code, r²SCAN single point with band energies (66 atoms, 30 k-points, bands at 4 k-points): 13 s on 16 vCPUs (AMD EPYC).", "Our DFT code, r²SCAN DFPT Γ-point phonons, permittivity and Born charges with their ground state (66 atoms, 16 k-points, further k-points of its own for the field's response): 4.1 min on 16 vCPUs (AMD EPYC).", "pydefect, finite-size charge corrections, 7 runs: 3 to 4 s each on 4 vCPUs (AMD EPYC), summing to 25 s.", "Its runs, timed or not, include those on the perfect crystal, and any on an element, but not those behind its hull of competing phases."]}}